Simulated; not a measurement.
{"formula": "HgZn2O3", "space_group": "Fdd2", "property": "electric field gradients and quadrupole couplings", "method": {"name": "r²SCAN", "program": "dft", "known_error": "These runs use's own PAW data, which differ from the ground state's."}, "notes": ["The gradients are for atoms at rest. Vzz is the tensor's principal value of largest size. A coupling is the size of eQVzz/h, for the isotope's tabulated quadrupole moment Q (Stone, IAEA, INDC(NDS)-0833, 2021). A site's number counts its element's sites in the structure's order.", "Spin–orbit coupling is left out, which can move the gradients at and beside Hg. In our tests it moved some heavy elements' by next to nothing, and Bi's in Bi₂Se₃ by over half.", "We haven't compared a gradient at Hg with measurement, so the known error doesn't cover it."], "caution": "Some of these results are doubtful; see the notes after them.", "values": {"sites": {"Hg": {"Vzz_1e21_V_per_m2": 7.43, "asymmetry": 0.74, "Vzz_axis": "at 64° to its shortest bond (to O)", "isotope": "201Hg", "quadrupole_coupling_size_MHz": 69.5, "highest_NQR_line_MHz": 37.8}, "Zn1": {"Vzz_1e21_V_per_m2": 3.17, "asymmetry": 0.46, "isotope": "67Zn", "quadrupole_coupling_size_MHz": 9.34, "highest_NQR_line_MHz": 2.7}, "Zn2": {"Vzz_1e21_V_per_m2": -1.85, "asymmetry": 0.7, "isotope": "67Zn", "quadrupole_coupling_size_MHz": 5.46, "highest_NQR_line_MHz": 1.52}, "Zn3": {"Vzz_1e21_V_per_m2": -2.1, "asymmetry": 0.36, "isotope": "67Zn", "quadrupole_coupling_size_MHz": 6.18, "highest_NQR_line_MHz": 1.81}, "O1": {"Vzz_1e21_V_per_m2": 1.71, "asymmetry": 0.84, "isotope": "17O", "quadrupole_coupling_size_MHz": 1.06, "highest_NQR_line_MHz": 0.287}, "O2": {"Vzz_1e21_V_per_m2": 2.0, "asymmetry": 0.6, "isotope": "17O", "quadrupole_coupling_size_MHz": 1.24, "highest_NQR_line_MHz": 0.35}, "O3": {"Vzz_1e21_V_per_m2": 1.61, "asymmetry": 0.24, "isotope": "17O", "quadrupole_coupling_size_MHz": 0.999, "highest_NQR_line_MHz": 0.296}}}, "structure": {"cell": {"a": 6.769, "b": 20.435, "c": 9.324}, "sites": [["Hg", "16b", 0.0091, 0.1715, 0], ["Zn", "8a", 0, 0, 0.4919], ["Zn", "8a", 0, 0, 0.9938], ["Zn", "16b", 0.0004, 0.3364, 0.9938], ["O", "16b", 0.0016, 0.2636, 0.1336], ["O", "16b", 0.0232, 0.4235, 0.6169], ["O", "16b", 0.0276, 0.0816, 0.6054]], "relaxed_in": "r²SCAN", "starting_structure": "a calculated one from the Alexandria database"}, "ground_state": {"method": "r²SCAN", "program": "dft", "energy_above_hull_meV_per_atom": 82, "magnetic_order": "none"}, "notes_on_the_results": {"notes": ["At Zn1, Zn2, Zn3, O1, O2 and O3, a coarser mesh of k-points may change the gradient by up to a quarter, or by 0.04 × 10²¹ V/m² where it is small.", "Where the asymmetry is near 1, Vzz's sign and axis say little.", "The remaining notes are on the crystal's structure and ground state.", "The ground state's bands, in r²SCAN, touch or overlap only slightly, and that functional can close a real gap."]}, "run_times": {"this_property": ["r²SCAN single point with electric field gradients (24 atoms, 720 k-points): 2.8 min on 4 vCPUs (Intel Xeon).", "r²SCAN single point with electric field gradients on a coarser k-mesh as a check (24 atoms, 288 k-points): 68 s on 4 vCPUs (Intel Xeon).", "Together these used 16 vCPU-minutes."]}}